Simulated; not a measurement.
{"formula": "CuAu2Te4", "space_group": "C2/m", "property": "optical response and colour of a metal", "method": {"name": "r²SCAN", "program": "dft", "known_error": "In our tests on 21 metals, its reflectance near 633 nm missed the measured one by 4 percentage points in the median, but by 19 to 28 in copper, TiN and AuAl₂, and in an earlier test by 38 in VN."}, "notes": ["The spectrum is that of independent particles, without local fields or spin–orbit coupling. The free electrons' damping isn't calculated, but taken as 0.1 eV. The transitions between bands are smeared by 0.1 eV, and their lifetimes, which would smooth peaks and dips, are left out.", "A reflectance is a flat surface's at normal incidence, and the colour is that of its mirror reflection in daylight. They and ε are means over polarisations. The film is free-standing and has that mean ε, and the sunlight is AM1.5G. The sphere is far smaller than the wavelength, and a value for a range is a mean over photon energy. The dip is the lowest clear local minimum from 390 to 750 nm, and its place is only rough.", "r²SCAN puts the filled d bands of Au too high, so any transitions from them begin too low, in a true metal by some tenths of an eV.", "The lowest plasmon is taken as the first energy at which ε₁ rises through zero with an ε₂ under 2, or under 5 if that zero is sharp. The strongest peak of energy loss can lie far higher. Over 8 eV ε₁ often grazes zero, so the plasmon can be many eV wide, and another zero could have counted. Its energy hasn't been tested against measurement."], "values": {"unscreened_plasma_energy_of_free_electrons_eV": 6.3, "least_unscreened_plasma_energy_over_polarisations_eV": 5.79, "polarisation_of_plasmon_and_onset": "in the direction in which the crystal conducts best", "lowest_plasmon_eV": 15.49, "interband_onset_eV": null, "reflectance_percent": {"450 nm": 52, "550 nm": 63, "633 nm": 80, "650 nm": 82}, "permittivity_at_633_nm": {"ε1": -14, "ε2": 6.8}, "dip_in_reflectance": {"wavelength_nm": 460, "reflectance_percent": 52}, "interband_ε2": {"0.5 eV": 116, "0.75 eV": 76, "1 eV": 46, "1.25 eV": 24, "1.5 eV": 14, "2 eV": 6.4, "3 eV": 11, "5 eV": 4.8}, "plasmonic_quality_−ε1/ε2_at_633_nm": 2.0, "colour_CIELAB": {"L*": 84, "a*": 6, "b*": 11, "C*": 13}, "sunlight_absorbed_by_an_opaque_piece_percent": 23, "daylight_through_a_10_nm_film_percent": 40, "width_of_hyperbolic_range_eV": 0.0, "absorption_of_a_small_sphere_in_water_um2_per_um3": {"400 to 700 nm": 23, "700 to 1350 nm": 1.9}, "mean_interband_ε2_from_800_to_2500_nm": 51}, "structure": {"cell": {"a": 13.038, "b": 4.268, "c": 7.445, "beta": 124.4}, "sites": [["Cu", "2a", 0, 0, 0], ["Au", "4i", 0.2533, 0, 0.2599], ["Te", "4i", 0.1099, 0, 0.4539], ["Te", "4i", 0.387, 0, 0.0571]], "relaxed_in": "r²SCAN", "starting_structure": "a calculated one from the Alexandria database"}, "ground_state": {"method": "r²SCAN", "program": "dft", "energy_above_hull_meV_per_atom": 114, "magnetic_order": "none"}, "notes_on_the_results": {"notes": ["The free electrons' plasma energy is 6.30 eV (6.8 at 22° from a, 6.3 at 12° from c and 5.8 along b). The plasmon is given for light polarised in the direction in which the crystal conducts best. That polarisation's ε₁ first rises through zero at 7.09 eV, but with an ε₂ of 3.5 that is too damped to count as a plasmon. With such a loss a zero counts only if its width is under a fifth of its energy, and this one's width is more than that energy. The lowest zero that is sharp, or has little loss, is the plasmon at 15.49 eV.", "Up to 8 eV, the mean ε₂ of the transitions between bands has a local peak of 11 at 3.0 eV. For light polarised in the direction in which the crystal conducts best, the ε₂ of the transitions between bands is already over 1 at 0.3 eV, the lowest energy that is looked at, so no onset is given. A clear window, in which it stays under 1 just above the plasmon, is looked for only where the plasmon lies under 5 eV.", "At 633 nm, depending on the polarisation, the reflectance runs from 78 to 83%, a contrast of 5 points.", "The absorption of a small sphere of it in water has no strong, clear peak between 0.5 and 5 eV, but rises to 83 μm² per μm³ by 5 eV. The sphere's plasmon needs ε₁ near −3.5 and a small ε₂.", "From 7.09 eV to 7.96 eV, ε₁ is negative for one polarisation and positive for another, and that is the widest of several such stretches. But to count as hyperbolic it has to be larger in size than ε₂ in both, and no such range is 0.05 eV wide. Within that stretch it comes nearest at 7.72 eV, where ε is −1.3 + 3.0i at 4° from c and 0.31 + 3.8i nearly perpendicular to the bc plane."]}, "run_times": {"this_property": ["r²SCAN single point with independent-particle optics (7 atoms, 320 k-points, 80-point k-mesh for the optics, 111 bands, k·p interpolation between the k-points): 56 s on 4 vCPUs (AMD EPYC)."]}}